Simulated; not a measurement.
{"formula": "CdZn3S4", "space_group": "P-43m", "property": "point defect", "of": {"defect": "In on Cd's site"}, "method": {"name": "HSE06 supercell at one k-point, with the atoms held where r²SCAN left them after a search in PBEsol, and corrected for its size", "program": "VASP 6.6.1, with our DFT code for the band gap and the permittivities, and pydefect 0.10.1 for the correction", "known_error": "Twenty donors' levels were 0.13 eV from measured ones on average, but the eight deeper than 0.1 eV were 0.3 off and the worst 1.2."}, "notes": ["Charges from +1 to −1 were calculated, in a supercell of 48 atoms whose images lie 9.5 Å apart. There, at one mean-value k-point, away from Γ, VASP relaxed eleven defect structures with PBEsol, and then, with r²SCAN, the best at each charge that the defect held. A relaxation stops, often at its first step in the second functional, once it is predicted to gain under 4 meV more in the first or 8 meV in the second, and that gain is counted. One that runs out of steps may have up to 50 meV left. The size correction (after Kumagai and Oba) uses a static permittivity of 8.8.", "Only the nearest neighbours are listed, so longer bonds may be left out.", "The remaining notes are on the crystal's structure and ground state.", "The gap in r²SCAN is typically 20 to 30% too narrow, by our tests."], "caution": "Some of these results are doubtful; see the notes after them.", "structure": {"cell": {"a": 5.511}, "sites": [["Cd", "1a", 0, 0, 0], ["Zn", "3c", 0, 0.5, 0.5], ["S", "4e", 0.2625, 0.2625, 0.2625]], "relaxed_in": "r²SCAN", "starting_structure": "a calculated one from the Materials Project"}, "values": {"host_band_gap_eV": 2.94, "stable_charges": [1, 0], "further_charges_may_be_stable": true, "transition_levels": [{"charges": "+1/0", "above_valence_band_eV": 2.91, "below_conduction_band_eV": 0.03, "kind": "shallow donor"}]}, "ground_state": {"method": "r²SCAN", "program": "our DFT code", "energy_above_hull_meV_per_atom": 18, "magnetic_order": "none"}, "notes_on_the_results": {"notes": ["VASP then ran HSE06 on three of the defect's structures and on the perfect cell, with the atoms held. Those are the states that were stable in r²SCAN or might become so, and the hybrid hasn't tested any other charge. The valence-band top is the perfect cell's highest level, moved by r²SCAN's step from its k-point to the true top, and the gap of 2.9 eV is HSE06's by our DFT code.", "As the Fermi level rises through the gap, the defect's charge goes from +1 to 0. (+1/0) is shallow: no deeper state of its electron was found, and a hydrogen-like model with a calculated band mass of 0.19 free-electron masses binds it by roughly 0.034 eV. No negative state was found to be stable in the gap (but no starting structure put a second electron into the first one's distortion).", "Counting from the valence-band top, the study from r²SCAN's energies, in the same gap, has (+1/0) at 2.86 eV. That study's energy at a charge of 0 isn't plain r²SCAN's, whose self-interaction tends to spread a carrier. The trapped electron's energy is taken from its orbital, as calculated in the same structure without that carrier. Not all of that study's levels are settled.", "At a charge of +1, it has 4 S at 2.47 Å, where Cd had 4 S at 2.51 Å.", "A shallow level's depth isn't the hybrid's own, since the model takes its mass and permittivity from the study in r²SCAN. HSE06 often makes so wide a gap too narrow, by a few tenths of an eV or, in the widest, by over 2 eV, so levels may lie further from one edge or both than is given, and one just inside the true gap may be missed."]}, "run_times": {"this_property": ["Our DFT code, r²SCAN single point (8 atoms, 54 k-points): 9 s on 4 vCPUs (Intel Xeon).", "Our DFT code, HSE06 single point with band energies (8 atoms, 54 k-points, bands at 1 k-point): 18 s on 16 vCPUs (AMD EPYC).", "Our DFT code, r²SCAN single point with band energies (8 atoms, 108 k-points, bands at 4 k-points): 9 s on 4 vCPUs (AMD EPYC).", "Our DFT code, r²SCAN DFPT Γ-point phonons, permittivity and Born charges with their ground state (8 atoms, 5×5×5 k-mesh, further k-points of its own for the field's response): 16 s on 16 vCPUs (AMD EPYC).", "pydefect, finite-size charge corrections, 16 runs: 2 to 3 s each on 4 vCPUs, summing to 35 s.", "Its runs, timed or not, include those on the perfect crystal, and the semilocal search for the defect's structures."]}}